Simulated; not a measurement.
{"formula": "Fe6GeSi", "space_group": "P4/mmm", "property": "magnetic moments under pressure", "method": {"name": "r²SCAN, from cells of slightly less and more volume with the shape and atoms relaxed, at 0 K", "program": "dft", "known_error": "In our tests of r²SCAN on three strongly magnetic metals, the net moment's fall with pressure was within 12% of the measured one in two of them, but three times too small in YFe₂, and in 29 crystals whose d ln m/d ln V was 1 or more, another meta-GGA found no magnetic order in half, and typically differed by a factor of two in the rest."}, "notes": ["The remaining notes are on the crystal's structure and ground state.", "r²SCAN puts the magnetic metals Cr, Fe and Co too low in energy beside many of their compounds, so one that has been made can seem unstable, most of all where that element is among its competing phases.", "r²SCAN can give a metal moments that are too large, or that the real one lacks, and can choose the wrong order."], "structure": {"cell": {"a": 3.635, "c": 7.249}, "sites": [["Fe", "1a", 0, 0, 0], ["Fe", "1b", 0, 0, 0.5], ["Fe", "4i", 0, 0.5, 0.255], ["Ge", "1c", 0.5, 0.5, 0], ["Si", "1d", 0.5, 0.5, 0.5]], "relaxed_in": "r²SCAN", "starting_structure": "a guess, made by putting other elements into another crystal's structure, and relaxing or resizing it with learned potentials"}, "values": {"log_moment_slope_with_log_volume": 0.62, "hydrostatic_bulk_modulus_GPa": 173}, "ground_state": {"method": "r²SCAN", "program": "dft", "energy_above_hull_meV_per_atom": 8, "magnetic_order": "ferromagnetic"}, "notes_on_the_results": {"notes": ["With 2% less and more volume (steps of 0.02 in ln V), and the shape and atoms relaxed, in the same magnetic order, the pressure changes by +3.59 and −3.34 GPa, which is a bulk modulus of 173 GPa. Each 1% of volume changes a by 0.33% and c by 0.34%.", "The integral of the spin density's size, which is 2.15 μB per atom, changes by −1.30% when squeezed and by +1.18% when stretched, so d ln m/d ln V is 0.62. The net moment changes by −0.161 and +0.134 μB per formula unit."]}, "run_times": {"this_property": ["r²SCAN relaxation in a fixed cell, 7 runs (8 atoms, 968 k-points, spin-polarised): from 11 s (1 step) to 19 s (3 steps) on 16 vCPUs (AMD EPYC), summing to 91 s."]}}